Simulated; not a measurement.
{"formula": "Y5PdS4", "space_group": "C2/m", "property": "relaxed structure and formation energy", "method": {"name": "r²SCAN", "program": "dft", "known_error": "On compounds other than oxides and halides in our tests, it missed measured formation enthalpies by 0.06 eV per atom and volumes by 1.6% on average. Its competing phases and elements may have used any of our builds. Put on one zero, their energies agreed within 0.13 meV per atom in nine of ten, but about one magnetic run in fifty ended in another state."}, "notes": ["A learned potential took the relaxation's first steps, and DFT finished it. No distortion of lower symmetry was looked for, except any that an order of spins or orbitals brings, so the crystal may be unstable against one.", "The hull is built from a list of measured and predicted phases of these elements, in the same method. Most of those were relaxed by a learned potential and then loosely by DFT, which in a few left the potential's cell as it was.", "In our tests the cohesive energies of 22 transition metals missed by 0.4 eV per atom on average, and a compound carries its elements' errors in proportion.", "The states at the Fermi level are averaged over about 0.1 eV.", "A label such as Y1 counts that element's sites, in the structure's order.", "Our list of phases has no other structure of this formula, so none was compared."], "values": {"formation_energy_eV_per_atom": -1.972, "energy_above_hull_meV_per_atom": 22, "cohesive_energy_eV_per_atom": 5.62, "band_gap_eV": 0.0, "states_at_fermi_level_per_eV_per_atom": 0.45, "unenhanced_sommerfeld_coefficient_mJ_per_K2_per_mol_of_atoms": 1.05, "density_g_per_cm3": 5.16, "volume_Å3_per_atom": 21.84, "magnetic_order": "none", "dimensions_of_bonding": 3, "is_polar": false, "nearest_neighbours_Å": {"Y–S": 2.75, "Y–Pd": 2.79}, "neighbours": {"Y1": "6 S (4 at 2.77 and 2 at 2.78 Å) [YS₆ octahedron]", "Y2": "5 S (1 at 2.75, 2 at 2.79 and 2 at 2.80 Å) and 1 Pd at 2.83 Å", "Y3": "2 Pd at 2.79 Å and 4 S (2 at 2.80, 1 at 2.83 and 1 at 2.84 Å)", "Pd": "6 Y (4 at 2.79 and 2 at 2.83 Å) [octahedron]", "S1": "6 Y at 2.78 to 2.84 Å", "S2": "6 Y at 2.75 to 2.83 Å"}, "shortest_distances_of_other_pairs_Å": {"Y–Y": 3.9, "Pd–Pd": 3.9}, "lowest_mixture_of_other_formulas": [{"formula": "YS", "space_group": "Fm-3m", "share_of_atoms": 0.8, "formation_energy_eV_per_atom": -2.264, "structure_is_from": "the Materials Project"}, {"formula": "YPd", "space_group": "Cmcm", "share_of_atoms": 0.2, "formation_energy_eV_per_atom": -0.921, "structure_is_from": "the Materials Project"}], "energy_above_that_mixture_meV_per_atom": 22}, "structure": {"cell": {"a": 13.236, "b": 3.896, "c": 9.766, "beta": 119.84}, "sites": [["Y", "2a", 0, 0, 0], ["Y", "4i", 0.201, 0, 0.8031], ["Y", "4i", 0.4004, 0, 0.6008], ["Pd", "2c", 0, 0, 0.5], ["S", "4i", 0.199, 0, 0.2968], ["S", "4i", 0.3989, 0, 0.0948]], "relaxed_in": "r²SCAN", "before_relaxation": {"source": "a calculated one from the Alexandria database", "space_group": "C2/m", "cell": {"a": 13.311, "b": 3.895, "c": 9.799, "beta": 120.03}, "sites": [["Y", "2a", 0, 0, 0], ["Y", "4i", 0.202, 0, 0.8051], ["Y", "4i", 0.399, 0, 0.6028], ["Pd", "2c", 0, 0, 0.5], ["S", "4i", 0.2003, 0, 0.2971], ["S", "4i", 0.3997, 0, 0.0964]]}}, "notes_on_the_results": {"notes": ["Through its 6 S, Y1 shares edges with 12 Y, and corners with 6 Y (Y–S–Y 179°). Through its 5 S, Y2 shares edges with 8 Y, and corners with 9 Y (Y–S–Y 89 to 180°). Through its 4 S, Y3 shares edges with 5 Y, and corners with 10 Y (Y–S–Y 88 to 180°). That count leaves out Pd.", "The formation energy is relative to hcp Y (ferromagnetic in r²SCAN, unlike the real metal; the moments lower that metal by about 40 meV per Y atom), fcc Pd (ferromagnetic in r²SCAN, unlike the real metal; the moments lower that metal by about 10 meV per Pd atom) and orthorhombic S₈.", "No lower state came from starting with parallel or opposed spins."]}, "run_times": {"relaxation_and_ground_state": ["The learned potential PET-MAD, first guess at the structure, which DFT may not use (10 atoms): 10 s on 4 vCPUs (Intel Xeon).", "r²SCAN single point, 3 runs (10 atoms): from 10 s (48 k-points, spin-polarised) to 14 s (160 k-points, light settings) on 4 vCPUs (AMD EPYC), summing to 37 s.", "r²SCAN single point, 9 runs: from 8 s (10 atoms, 144 k-points, spin-polarised, light settings) to 16 s (20 atoms, 80 k-points, spin-polarised, light settings) on 16 vCPUs (AMD EPYC), summing to 95 s.", "r²SCAN relaxation (10 atoms, 200 k-points, 5 steps): 12 s on 16 vCPUs (AMD EPYC).", "r²SCAN single point with band energies (10 atoms, 216 k-points, bands at 283 k-points): 14 s on 16 vCPUs (AMD EPYC).", "Together these used 35 vCPU-minutes."]}}